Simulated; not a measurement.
{"formula": "CaCu2In2", "space_group": "C2/m", "property": "electric field gradients and quadrupole couplings", "method": {"name": "r²SCAN", "program": "dft", "known_error": "In our tests on 74 crystals, 83 quadrupole couplings of various elements lay typically 10% from the measured ones, and within 25% four times in five, though small ones can be far off."}, "notes": ["The gradients are for atoms at rest. Vzz is the tensor's principal value of largest size. A coupling is the size of eQVzz/h, for the isotope's tabulated quadrupole moment Q (Stone, IAEA, INDC(NDS)-0833, 2021).", "Spin–orbit coupling is left out, which can move the gradients at and beside In. In our tests it moved some heavy elements' by next to nothing, and Bi's in Bi₂Se₃ by over half."], "caution": "Some of these results are doubtful; see the notes after them.", "structure": {"cell": {"a": 10.4, "b": 4.199, "c": 5.029, "beta": 105.75}, "sites": [["Ca", "2a", 0, 0, 0], ["Cu", "4i", 0.2684, 0, 0.8804], ["In", "4i", 0.3497, 0, 0.4256]], "relaxed_in": "r²SCAN", "starting_structure": "a calculated one from the Alexandria database"}, "values": {"sites": {"Ca": {"Vzz_1e21_V_per_m2": -2.53, "asymmetry": 0.96, "isotope": "43Ca", "quadrupole_coupling_size_MHz": 2.49, "highest_NQR_line_MHz": 0.48}, "Cu": {"Vzz_1e21_V_per_m2": 4.33, "asymmetry": 0.13, "Vzz_axis": "at 83° to its shortest bond (to Cu)", "isotope": "63Cu", "quadrupole_coupling_size_MHz": 23.0, "highest_NQR_line_MHz": 11.5}, "In": {"Vzz_1e21_V_per_m2": -14.6, "asymmetry": 0.25, "isotope": "115In", "quadrupole_coupling_size_MHz": 273, "highest_NQR_line_MHz": 45.2}}}, "ground_state": {"method": "r²SCAN", "program": "dft", "energy_above_hull_meV_per_atom": 80, "magnetic_order": "none"}, "notes_on_the_results": {"notes": ["By Löwdin's projections, Cu's d orbitals hold 9.76 electrons, and dxy + dx²−y² − (dxz + dyz)/2 − dz² is −0.03, with z along the axis of Vzz. These counts move charge from anions to cations, so they compare only between sites with like neighbours, and to about 0.03 electron. A positive imbalance makes Vzz more positive, but uneven p orbitals, which aren't counted, often outweigh it.", "At Ca and In, a coarser mesh of k-points may change the gradient by up to a quarter, or by 0.04 × 10²¹ V/m² where it is small.", "Where the asymmetry is near 1, Vzz's sign and axis say little."]}, "run_times": {"this_property": ["r²SCAN single point with electric field gradients, 2 runs (5 atoms): 12 s (1,755 k-points) and 21 s (3,840 k-points) on 16 vCPUs (AMD EPYC).", "r²SCAN single point (5 atoms, 864 k-points): 35 s on 4 vCPUs (AMD EPYC).", "Together these used 11 vCPU-minutes."]}}